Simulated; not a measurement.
{"formula": "Y3Mg3IrPdCu", "space_group": "P-6", "property": "surface energy and work function", "of": {"face": "(0 0 0 1)", "terminations": ["Mg3IrPd, with Y3Cu at 1.97 Å beneath it as cut", "Y3Cu, with Mg3IrPd at 1.97 Å beneath it as cut"]}, "method": {"name": "r²SCAN on a slab", "program": "dft", "known_error": "In our r²SCAN tests, work functions were 0.2 eV too low on average and up to 0.7 (37 faces of 16 crystals), and five elements' mean surface energies within 21% of measurement; compounds' are untested."}, "notes": ["The surface stress is rough: in our test on one face of a metal, it went from 0.8 to 1.9 N/m with the mesh and the thickness.", "The cut breaks 18.7 Y–Mg (3.22 to 3.38 Å), 6.2 Mg–Cu (2.69 Å), 6.2 Y–Ir (2.92 Å) and 6.2 Y–Pd (3.05 Å) bonds per nm², for the two new faces together.", "The slab's two sides differ, so its energy and stress are their means, and any pair of numbers is in the order of the terminations.", "The slab is bare and stoichiometric. A learned potential (PET-OMat) chose its cut and starting positions, from which r²SCAN relaxed it, with its middle held. A reconstruction may have been missed, and no other thickness was tried.", "The values leave out spin–orbit coupling."], "structure": {"cell": {"a": 7.451, "c": 3.95}, "sites": [["Y", "3j", 0.0747, 0.3193, 0], ["Mg", "3k", 0.4224, 0.3335, 0.5], ["Ir", "1b", 0, 0, 0.5], ["Pd", "1d", "1/3", "2/3", 0.5], ["Cu", "1e", "2/3", "1/3", 0]], "relaxed_in": "r²SCAN", "starting_structure": "a calculated one from the Open Quantum Materials Database", "slab": {"atoms": 27, "thickness_A": 11.8, "surface_cell": {"a": 7.45, "b": 7.45, "gamma": 120.0}}}, "values": {"mean_surface_energy_J_per_m2": 1.21, "work_function_eV": [3.58, 3.09], "mean_tensile_surface_stress_averaged_over_directions_N_per_m": 0.8, "outer_atoms_move_out_from_slab_middle_A": [{"Mg": 0.14, "Ir": -0.3, "Pd": -0.23}, {"Y": -0.17, "Cu": -0.03}]}, "ground_state": {"method": "r²SCAN", "program": "dft", "energy_above_hull_meV_per_atom": 0, "magnetic_order": "none"}, "run_times": {"this_property": ["The learned potential PET-OMat, first guess at the structure, which DFT may not use (9 atoms): 11 s on 4 vCPUs (AMD EPYC).", "The learned potential PET-OMat, screening and relaxations of candidate slabs, 3 runs (at most 112 atoms): from 27 s (1 face) to 4.2 min (12 faces) on 16 vCPUs (AMD EPYC), summing to 6.2 min.", "r²SCAN relaxation in a fixed cell, 5 runs (cell with vacuum): from 38 s (18 atoms, 50 k-points, 5 steps) to 2.7 min (36 atoms, 30 k-points, 6 steps) on 16 vCPUs, summing to 6.8 min.", "r²SCAN single point, 9 runs: from 9 s (9 atoms, 1,088 k-points) to 2.1 min (36 atoms, 56 k-points, cell with vacuum) on 16 vCPUs, summing to 8.2 min.", "Together these used 5.7 vCPU-hours.", "These runs were for 5 cuts of its faces together."]}}